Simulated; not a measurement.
{"formula": "Pa2O4F", "space_group": "R-3m", "property": "electric field gradients and quadrupole couplings", "method": {"name": "r²SCAN", "program": "dft", "known_error": "In our tests on 74 crystals, none a known magnet or with a U, 83 quadrupole couplings lay typically 10% from the measured ones, but small ones can be far off, and in four salts with nearly degenerate d orbitals Fe's Mössbauer splittings were mostly 1.6 to 3 times too large."}, "notes": ["The gradients are for atoms at rest. Vzz is the tensor's principal value of largest size. A coupling is the size of eQVzz/h, for the isotope's tabulated quadrupole moment Q (Stone, IAEA, INDC(NDS)-0833, 2021). A site's number counts its element's sites in the structure's order.", "Spin–orbit coupling is left out, which can move the gradients at and beside Pa. In our tests it moved some heavy elements' by next to nothing, and Bi's in Bi₂Se₃ by over half.", "The gradients are those of the magnetic state, whose order, uneven filling of the orbitals or slight distortion can give a site a gradient or an asymmetry that the structure's symmetry forbids. Where it makes a site's atoms differ, the largest is given. An NQR line leaves out the hyperfine field of that order, which would split it.", "The remaining notes are on the crystal's structure and ground state.", "Few compounds of Pa have been made, so a missing competing phase is likelier than usual.", "A partly filled 5f shell has several states in r²SCAN, and a calculation can end in one that is up to 0.1 eV per atom above the lowest, with another gap and another ranking of the magnetic orders.", "r²SCAN can give a metal moments that are too large, or that the real one lacks, and can choose the wrong order."], "caution": "Some of these results are doubtful; see the notes after them.", "structure": {"cell": {"a": 3.822, "c": 23.383}, "sites": [["Pa", "6c", 0, 0, 0.0983], ["O", "6c", 0, 0, 0.1988], ["O", "6c", 0, 0, 0.4082], ["F", "3a", 0, 0, 0]], "relaxed_in": "r²SCAN", "starting_structure": "a calculated one from the Alexandria database"}, "values": {"sites": {"Pa": {"Vzz_1e21_V_per_m2": null}, "O1": {"Vzz_1e21_V_per_m2": 0.67, "asymmetry": 0.13, "Vzz_axis": "along c (towards a neighbouring Pa)", "isotope": "17O", "quadrupole_coupling_size_MHz": 0.413, "highest_NQR_line_MHz": 0.123}, "O2": {"Vzz_1e21_V_per_m2": -1.02, "asymmetry": 0.16, "Vzz_axis": "along c", "isotope": "17O", "quadrupole_coupling_size_MHz": 0.633, "highest_NQR_line_MHz": 0.189}, "F": {"Vzz_1e21_V_per_m2": 6.87, "asymmetry": 0.1}}}, "ground_state": {"method": "r²SCAN", "program": "dft", "energy_above_hull_meV_per_atom": 0, "magnetic_order": "ferromagnetic", "kind_of_order_is_decided_in_this_method": false}, "notes_on_the_results": {"notes": ["In 10²¹ V/m², Vzz comes out as +16.8 (asymmetry 0.21) at Pa. That isn't given as a value, since the f shell may be partly filled, and this calculation can't be relied on for which of its orbitals are filled.", "By Löwdin's projections, O1's p orbital along the axis of Vzz holds 1.59 electrons, and the two across it 1.60 each on average; O2's p orbital along the axis of Vzz holds 1.63 electrons, and the two across it 1.57 each on average. These counts move charge from anions to cations, so they compare only between sites with like neighbours, and to about 0.03 electron. In our tests an imbalance of under 0.2 electron followed the gradient poorly.", "At F, a coarser mesh of k-points may change the gradient by up to a quarter, or by 0.04 × 10²¹ V/m² where it is small.", "The remaining notes are on the crystal's structure and ground state.", "The ground state's moments on protactinium are the spins alone, without the orbital moments that spin–orbit coupling brings. The real moments on protactinium, and their order, may be quite different, or they may vanish.", "The magnetic order is undecided, since the lowest states are too close to rank with confidence.", "A distortion to a lower symmetry strains the crystal by up to 1.1% and shifts atoms by up to 0.02 Å, which is averaged out in the structure that is given.", "r²SCAN puts the filled 5f levels of protactinium too high and the empty ones too low, which can close a gap, and then makes its magnetic order unreliable. Such salts are usually insulators, so the real crystal may well have a gap.", "Spin–orbit coupling takes the ground state's density of states at the Fermi level from 0.39 to 0.67 per eV per atom. So large a change may come from a sharp peak, and is then unreliable."]}, "run_times": {"this_property": ["r²SCAN single point with electric field gradients, 2 runs (7 atoms, spin-polarised): 98 s (1,936 k-points) and 3.3 min (3,969 k-points) on 16 vCPUs (Intel Xeon).", "r²SCAN single point (7 atoms, 980 k-points, spin-polarised): 57 s on 16 vCPUs (AMD EPYC).", "Together these used 94 vCPU-minutes."]}}